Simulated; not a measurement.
{"formula": "Mg(ClO4)2", "space_group": "P2_1/c", "property": "lattice thermal conductivity", "of": {"temperature_K": 600}, "method": {"name": "the phonons' Boltzmann equation with three-phonon, four-phonon and isotope scattering, and wave-like tunnelling between branches, on forces from r²SCAN", "program": "The DFT code, phono3py 4.13 and FourPhonon 1.3, with our own scripts for the force constants", "known_error": "In our tests near 300 K, some in PBEsol, crystals that were too anharmonic for this method or had imaginary modes came out at 0.3 to 4 times the measured value."}, "notes": ["An element's sites are numbered in the order in which the structure lists them.", "Wavevectors q are in the reciprocal axes of the conventional cell.", "The remaining notes are on the crystal's structure and ground state.", "The gap in r²SCAN is typically 20 to 30% too narrow, by our tests."], "caution": "Some of these results are doubtful; see the notes after them.", "structure": {"cell": {"a": 4.874, "b": 8.482, "c": 7.865, "beta": 119.54}, "sites": [["Mg", "2a", 0, 0, 0], ["Cl", "4e", 0.308, 0.1705, 0.7491], ["O", "4e", 0.0621, 0.1199, 0.7906], ["O", "4e", 0.2765, 0.1606, 0.2158], ["O", "4e", 0.2882, 0.09, 0.5865], ["O", "4e", 0.388, 0.6441, 0.5749]], "relaxed_in": "r²SCAN", "starting_structure": "a measured one from the Crystallography Open Database"}, "values": {"conductivity_W_per_m_K": null}, "ground_state": {"method": "r²SCAN", "program": "dft", "energy_above_hull_meV_per_atom": 83, "magnetic_order": "none"}, "notes_on_the_results": {"notes": ["The conductivity isn't settled, since the calculation gives its phonons a mean width of 27.3% of their frequencies, counting none as over 100%, which is too wide for the method, whose limit is 8%. That width may be the method's error, since the crystal has stiff bonds, with phonons up to 1287 cm⁻¹, and where such bonds swing, as in a molecular ion, this method can overstate four-phonon scattering. Without four-phonon scattering, whose calculated rates are unsure once they are so high, the mean width would be 4.3%. The fitted force constants give no imaginary phonon.", "The solution itself came to 1.01 W/(m K), as a mean over directions. That and the figures below may be far off, and count as no values. In our tests, crystals that were too anharmonic mostly came out at 0.4 to 0.9 times their measured conductivities, but CuI at 4 times. The force constants were fitted to the forces in 70 randomly displaced supercells, with Born charges found by perturbation theory with r²SCAN.", "By direction, the solution came to 1.02 W/(m K) along a, 1.00 along b and 1.04 along c, and its principal values are 0.96, 1.00 and 1.05. The lowest lies 26° from the normal to b and c.", "The heat capacity is 2.73 MJ/(m³ K). In displacements as large as classical thermal motion's, the cubic forces are 18% of the harmonic ones. The strongest bonds set that figure, which says little of a loosely held atom. Over all the modes, most of which carry little heat, the phonons' widths are on average 27.3% of their frequencies, and would be 4.3% without four-phonon scattering. Four-phonon collisions make 59% of the scattering of those that carry the heat.", "Half of the heat is carried by phonons below 81 cm⁻¹, and nine tenths below 343, in a spectrum that reaches 1287 and whose widest gap runs from 655 to 975. Half is carried by free paths of over 0.57 nm, in modes that hold 1.6% of the heat capacity. Half is carried by phonons that are faster than 2.5 km/s, and half by those that live longer than 0.25 ps. These medians follow whichever modes still carry the heat, so more scattering can raise them.", "By frequency, in steps of 100 cm⁻¹ from zero, the shares of the heat are 53, 13, 17, 10, 1, 0 and 2%, with 4% above 700. By branch, counted from the lowest at each wavevector, the first 6 carry 21, 18, 8, 3, 1 and 1%, and the other 60 together 48%.", "These are the 8 modes with the largest shares of the heat on this mesh of 315 wavevectors, each with its number of equivalent wavevectors, its frequency, speed and lifetime, and their joint share: branch 1 at q = (0, 1/5, 0), ×2, 23 cm⁻¹, 2.7 km/s, 4.0 ps, 3.1%; branch 1 at q = (0, 0, 1/7), ×2, 17 cm⁻¹, 2.7 km/s, 4.5 ps, 2.7%; branch 2 at q = (0, 0, 1/7), ×2, 26 cm⁻¹, 3.5 km/s, 2.7 ps, 2.6%; branch 2 at q = (1/9, 0, 0), ×2, 30 cm⁻¹, 3.2 km/s, 2.7 ps, 2.5%; branch 1 at q = (1/9, 0, 0), ×2, 21 cm⁻¹, 2.5 km/s, 4.2 ps, 2.4%; branch 3 at q = (0, 0, 1/7), ×2, 29 cm⁻¹, 4.1 km/s, 1.7 ps, 2.3%; branch 2 at q = (0, 1/5, 0), ×2, 28 cm⁻¹, 3.3 km/s, 1.6 ps, 1.8%; branch 1 at q = (1/9, 0, −1/7), ×2, 22 cm⁻¹, 2.8 km/s, 2.4 ps, 1.8%. The modes nearest Γ also stand for the longer waves that the mesh misses, so their shares, and those of the lowest frequencies, depend on the mesh. The four-phonon rates are sampled at random, so the lifetime and share of a mode that is scattered mostly that way can be far off.", "It would be 66% higher without four-phonon scattering, the same with one isotope of each element, and the same by relaxation times. Tunnelling between modes gives 82% of it, or 0.82 W/(m K), which is left out of the shares of the heat above. Our own correction for the longest sound waves, which phono3py's mesh samples poorly, gives 2% of the conductivity. In grains of 100 nm, whose walls scatter every phonon, it is 1.00 W/(m K), or 99% as much. That includes 0.82 W/(m K) of tunnelling, which was calculated again with the walls' scattering added to the modes' widths. Of the heat in those grains, tunnelling aside, half is carried below 88 cm⁻¹ and nine tenths below 345, and the lowest three branches carry 46%. With tunnelling, the conductivity within such a grain is 1.02 W/(m K) along a, 1.00 along b and 1.03 along c. Tunnelling isn't calculated again for the mean values without four-phonon scattering and with one isotope of each element, but is held at 0.82 W/(m K).", "By the fitted force constants, the lowest optical mode at Γ is 55 cm⁻¹, moving the atoms mostly along a, with 74% of its kinetic energy on O (31% on O3 and 29% on O1) and 21% on Cl; and the lowest mode of the waves that double the cell, at q = (1/2, 0, 0), is 47 cm⁻¹, with 74% of its kinetic energy on O (42% on O3 and 11% on O1) and 19% on Cl. A mode can be low because its atoms are heavy, so these shares needn't show which atom is held most loosely.", "At 600 K its phonons are strongly damped. Heat then also shifts their frequencies, which is left out, and can change the value by a third or more. The widths and the four-phonon share may be too high, and the conductivity too low, since the crystal has stiff bonds, with phonons up to 1287 cm⁻¹, and where such bonds swing, as in a molecular ion, this method can overstate four-phonon scattering.", "A separate calculation of its harmonic spectrum, by frozen waves, found no imaginary mode at its own wavevectors."]}, "run_times": {"this_property": ["Drawing of randomly displaced supercells: 3 s on 4 vCPUs (AMD EPYC).", "r²SCAN single point, 70 runs: from 6 s (88 atoms, 3 k-points) to 18 s (110 atoms, 6 k-points) on 16 vCPUs (AMD EPYC), summing to 13 min.", "r²SCAN single point, 4 runs (66 atoms, 4 k-points): 14 to 18 s each on 4 vCPUs (AMD EPYC), summing to 66 s.", "r²SCAN DFPT permittivity and Born charges with their ground state (22 atoms, 36 k-points, further k-points of its own for the field's response): 1.8 min on 4 vCPUs (AMD EPYC 7R43).", "phono3py and FourPhonon, phonon Boltzmann transport with three-phonon scattering and randomly sampled four-phonon processes, after a fit of force constants to given forces (22 atoms, 315 three-phonon q-points): 7.3 min on 16 vCPUs (AMD EPYC).", "Together these used 5.7 vCPU-hours."]}}